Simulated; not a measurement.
{"formula": "RbCu2VS4", "space_group": "Ama2", "property": "relaxed structure and ground state", "method": {"name": "BEEF-vdW", "program": "VASP 6.6.1", "in_general": "The crystal is relaxed with density functional theory in VASP, a plane-wave PAW code, using BEEF-vdW, a nonlocal van der Waals functional that was trained on molecules, solids and surfaces, with spin. DFT starts from a learned potential's guess (PET-MAD or PET-OMat) where that lies near the starting structure, and from the starting structure too where the guess goes far. A few collinear magnetic orders are tried wherever a moment survives, and the relaxation keeps the starting symmetry unless such an order lowers it. All this is at 0 K, for perfectly ordered crystals, without zero-point energy, spin–orbit coupling or a Hubbard U. VASP gives the energies, forces and stresses, and our own optimiser moves the atoms and the cell, with the stress corrected for the finite cutoff."}, "structure": {"cell": {"a": 7.57, "b": 18.793, "c": 5.476}, "sites": [["Rb", "4b", 0.25, 0.1824, 0], ["Cu", "4a", 0, 0, 0.2642], ["Cu", "4b", 0.25, 0.3961, 0.2465], ["V", "4b", 0.25, 0.3946, 0.7471], ["S", "4b", 0.25, 0.301, 0.5145], ["S", "4b", 0.25, 0.4926, 0.5157], ["S", "8c", 0.0124, 0.3942, 0.9788]], "relaxed_in": "BEEF-vdW", "starting_structure": "a measured one from the Crystallography Open Database", "before_relaxation": {"space_group": "Ama2", "cell": {"a": 7.382, "b": 18.187, "c": 5.413}, "sites": [["Rb", "4b", 0.25, 0.1822, 0], ["Cu", "4a", 0, 0, 0.2703], ["Cu", "4b", 0.25, 0.3943, 0.2479], ["V", "4b", 0.25, 0.3911, 0.7486], ["S", "4b", 0.25, 0.296, 0.5118], ["S", "4b", 0.25, 0.4924, 0.5159], ["S", "8c", 0.0076, 0.3908, 0.9807]]}}, "values": {"volume_Å3_per_atom": 24.34, "density_g_per_cm3": 3.34, "formation_energy_eV_per_atom": -0.858, "band_gap_eV": 1.11, "least_direct_gap_eV": 1.21, "magnetic_order": "none"}, "measured": ["Measured at an unlisted temperature: a = 7.382 Å, b = 18.187 Å and c = 5.413 Å (Tillinski et al., Acta Crystallographica C, 2001; COD 2011900). The relaxed volume is 7.2% larger. In the measured cell, the relaxed fractional coordinates put every atom within 0.10 Å of its measured place."], "notes_on_the_results": {"notes": ["Relaxed RbCu₂VS₄: space group Ama2, 16 atoms in the primitive cell, 24.34 Å³ per atom, 3.34 g/cm³", "Neighbours: Rb has 9 S at 3.47 to 3.80 Å [2 more S at 4.37 Å]. Cu1 and Cu2 have 4 S at 2.31 to 2.34 Å and 2 V at 2.73 to 2.74 Å [CuS₄ tetrahedron, angles 101 to 119°]. V has 4 S (1 at 2.17, 2 at 2.20 and 1 at 2.24 Å) and 4 Cu (1 at 2.73 and 3 at 2.74 Å) [VS₄ tetrahedron]. S1 has 1 V at 2.17 Å, 1 Cu at 2.31 Å (V–S–Cu 75°) and 4 Rb (1 at 3.47, 1 at 3.59 and 2 at 3.80 Å). S2 has 1 V at 2.24 Å, 3 Cu at 2.34 Å and 1 Rb at 3.57 Å. S3 has 1 V at 2.20 Å, 2 Cu at 2.31 and 2.32 Å and 2 Rb at 3.59 and 3.76 Å. The shortest Cu–Cu distance is 3.79 Å.", "Formation energy: −0.858 eV per atom, from bcc Rb (space group Im-3m), fcc Cu (space group Fm-3m), bcc V (space group Im-3m) and orthorhombic S₈ (space group Fddd).", "Magnetism: no moments survive from a start with parallel spins.", "Band gap (BEEF-vdW): 1.11 eV, indirect, from the zone-boundary point k = (0, 0.5, 0.5) to Γ. The least direct gap is 1.21 eV, at the zone-boundary point k = (0, 0.5, 0.5). Here k is in the reciprocal axes of the conventional cell."]}, "run_times": {"this_calculation": ["VASP, BEEF-vdW single point, 2 runs (16 atoms): 66 s (48 k-points) and 81 s (20 k-points, spin-polarised, light settings) on 32 vCPUs (AMD EPYC).", "The learned potential PET-OMat, finite-difference Hessian to precondition DFT's relaxation (16 atoms): 10 s on 4 vCPUs (AMD EPYC).", "VASP, BEEF-vdW relaxation (16 atoms, 20 k-points, 3 steps): 2.2 min on 32 vCPUs (Intel Xeon).", "VASP, BEEF-vdW single point with band energies (16 atoms, 24 k-points, bands at 73 k-points): 3.7 min on 32 vCPUs (Intel Xeon).", "Together these used 4.5 vCPU-hours."]}}